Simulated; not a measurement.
{"formula": "Na2MgZrSe4", "space_group": "P2/m", "property": "band gap", "method": {"name": "HSE06, without phonons or spin–orbit coupling, but for the values that name the coupling", "program": "dft", "known_error": "In our tests on 150 semiconductors to which it gave 1 to 4 eV, HSE06 missed the measured gap by 0.3 eV on average, and was up to about 1 eV too narrow in ionic ones."}, "notes": ["The change that spin–orbit coupling makes to the gap is from HSE06 made self-consistent with it.", "In our tests on 16 gaps under 4 eV, HSE06 with the coupling was 0.2 eV narrower than measured on average, and it can be 1 eV narrower in an ionic crystal."], "structure": {"cell": {"a": 6.821, "b": 3.937, "c": 7.232, "beta": 108.24}, "sites": [["Na", "1a", 0, 0, 0], ["Na", "1e", 0.5, 0.5, 0], ["Mg", "1f", 0, 0.5, 0.5], ["Zr", "1g", 0.5, 0, 0.5], ["Se", "2m", 0.2441, 0, 0.7169], ["Se", "2n", 0.2649, 0.5, 0.2772]], "relaxed_in": "r²SCAN", "starting_structure": "a calculated one from the Alexandria database"}, "values": {"band_gap_eV": 1.47, "gap_type": "direct", "valence_top_at": "Γ", "conduction_bottom_at": "Γ", "least_direct_gap_eV": 1.47, "band_gap_with_spin_orbit_eV": 1.32, "least_direct_gap_with_spin_orbit_eV": 1.32}, "ground_state": {"method": "r²SCAN", "program": "dft", "energy_above_hull_meV_per_atom": 10, "band_gap_eV": 1.04, "magnetic_order": "none"}, "run_times": {"this_property": ["HSE06 single point with band energies, 2 runs (8 atoms): 26 s (54 k-points, bands at 5 k-points) and 27 s (80 k-points, bands at 3 k-points) on 16 vCPUs (Intel Xeon).", "r²SCAN+SOC single point with band energies (8 atoms, 32 k-points, with a search for the band edges over many further k-points): 11 s on 16 vCPUs (Intel Xeon).", "HSE06+SOC single point (8 atoms, 54 k-points): 83 s on 16 vCPUs (Intel Xeon).", "Together these used 39 vCPU-minutes."]}}